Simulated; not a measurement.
{"title": "Further dissociation, on bare Al(111): first ZnEt₂ dissociates at its bond to Et; and in this step the fragment gives Et to the face", "sort": "further dissociation", "process": "Steps of this sort occur in chemical vapour and atomic layer deposition. These molecules and this surface are one of many combinations that were calculated for comparison, and need not be a working process.", "equation": "ZnEt* → Zn* + Et*", "notation": "A star marks what is bound to the surface. Et is ethyl.", "surface": "bare Al(111), carrying the product of ZnEt₂ → ZnEt* + Et*. Its Zn atom is bonded to three Al of the face's own", "molecules": ["ZnEt₂, diethylzinc (DEZ)"], "series": [{"series": "on several surfaces: first ZnEt₂ dissociates at its bond to Et; and in this step the fragment gives Et to the face", "what_changes": "the surface", "here": "bare Al(111)"}, {"series": "on bare Al(111): ZnEt₂ loses one Et after another, the first as it arrives from the gas", "what_changes": "the number of ligands already lost", "here": 1}], "method": {"slab": "The slab was cut from the bulk crystal, with 4 atomic layers. The lowest 2 are held at the bulk's places. The cell has r²SCAN+rVV10's own lattice constants. For this record DFT relaxed all but the 32 held atoms of the slab's 79 (Al₆₄ZnC₄H₁₀), in a periodic cell of 11.28 by 11.28 Å at 120° (1.10 nm²) that is 25 Å high.", "dft": "Plane-wave PAW DFT in our DFT code, with a cutoff of 510 eV (around which the plane waves fade out), a 3×3 mesh of k-points centred on Γ, Gaussian smearing of 0.2 eV and a dipole correction. Structures were converged on r²SCAN+rVV10's own forces, to 0.03 eV/Å unless a doubt says otherwise, by our optimiser, in which a learned potential only chooses the next point. Each energy is then a single point with a search for lower electronic states, magnetic ones included. The values in rev-vdW-DF2 and RPBE are such single points on r²SCAN+rVV10's structures, and not those methods' own minima or saddles. RPBE has no dispersion term, so can put a state that dispersion binds, as it does a large adsorbed molecule, far too high.", "search": "Paths were searched with the potential PET-MAD (PET-MAD-S 1.6, learned from r²SCAN without spin), with D3(BJ) added. From 3 choices of reacting atoms it relaxed 224 poses with the bonds half made, tried to climb from 32 of them to saddles, and drove the bonds from 20 other starts, and found 40 paths, repeats included. A second learned potential made 152 further searches for saddles. The path that is given began as the second potential's proposal. 8 of the lowest paths were then tried in DFT. The record gives one that runs downhill from the gas if there is one, and otherwise the lowest, preferring those without side reactions. Each saddle has a negative curvature in DFT, and was followed down on both sides. A lower path, or another reaction altogether, may exist.", "zero_point_terms": "They are harmonic, from the vibrations of 11 atoms at and around the reacting bonds, with all the others held. Each is for r²SCAN+rVV10's own states, and needn't suit a method whose value is between others.", "warnings": "The optimiser's points go through the program's interface for dynamics, which can warn of a trajectory's energy whenever the search jumps to an unrelated structure. A real change of electronic state at a given structure shows against its single point, and is then listed as a doubt."}, "known_errors": ["This sort of step hasn't been checked against measurements. Where 17 of our saddles' energies from the gas were set against experiments, mostly for small molecules on silicon and metals, r²SCAN+rVV10 was off by 0.38 eV on average (70% of their mean size), and too low in 16. On the same structures the error was 0.30 eV (55%) in rev-vdW-DF2, 0.28 eV (51%) in RPBE.", "In 97 random steps of this kind, searched with one potential, a second search with twice the tries found a path more than 0.1 eV lower, or one with no barrier, in 16, where barriers averaged 0.9 eV. Three slower ones hadn't ended, and neither search can find a mechanism that wasn't among its routes.", "On our structures, mostly of non-metals, VASP's single points repeated 133 of r²SCAN+rVV10's barriers to 0.008 eV on average (1% of their mean size), and 159 reaction energies to 0.012 eV (1%). A finer k-mesh moved such values by under 0.01 eV on average (under 1%), and by 0.17 eV at most.", "Energies are electronic ones, extrapolated to no smearing, with no zero-point, thermal or entropy terms and no spin–orbit coupling. They hold for this slab and coverage, and the slab's size wasn't varied for this case."], "reacting_bonds": {"site_and_mechanism": "towards an Al atom bonded to several Al and one Zn", "bonds_to_break": ["Zn65–C67"], "pairs_that_the_search_drew_together": ["C67–Al60"]}, "outcome": "One saddle was found on the path.", "values": [{"quantity": "barrier", "definition": "The energy of the saddle less that of the surface before the step.", "eV": {"r²SCAN+rVV10": 0.71, "rev-vdW-DF2": 0.61, "RPBE": 0.86}, "agreement": "The slab's 2 methods with dispersion span 0.10 eV, or 14% of r²SCAN+rVV10's value.", "zero_point_term_to_add_eV": {"r²SCAN+rVV10": -0.04}}, {"quantity": "reverse barrier", "definition": "The energy of the saddle less that of the path's end.", "eV": {"r²SCAN+rVV10": 0.31, "rev-vdW-DF2": 0.45, "RPBE": 0.45}, "agreement": "The slab's 2 methods with dispersion span 0.14 eV, or 45% of r²SCAN+rVV10's value.", "zero_point_term_to_add_eV": {"r²SCAN+rVV10": -0.02}}, {"quantity": "reaction energy", "definition": "The energy of the path's end less that of the surface before the step. It's negative where the step releases energy. The product is the minimum in which this path ends, and may not be the lowest.", "eV": {"r²SCAN+rVV10": 0.4, "rev-vdW-DF2": 0.16, "RPBE": 0.41}, "agreement": "The slab's 2 methods with dispersion agree on the sign, and span 0.24 eV, or 60% of r²SCAN+rVV10's value. RPBE, without dispersion, has the same sign as r²SCAN+rVV10.", "zero_point_term_to_add_eV": {"r²SCAN+rVV10": -0.02}}, {"quantity": "reaction energy to the lowest product found", "definition": "The same equation's energy, to the lowest product of a separate search over sites and conformers, which a learned potential proposed and DFT relaxed. No path to that product was calculated. Its route or site, before it relaxed: towards an Al atom bonded to several Al and one Zn. In it Al56 is bonded to C67, Zn65, Al60, Al57 and Al55; C67 is bonded to H72, H71, C66 and Al56.", "eV": null, "withheld_because": ["In the lowest product the precursor's metal has taken a surface atom's site, and pushed that atom out onto the face, so that isn't the equation's product."]}], "rate_constants": {"about": "log₁₀ of rates in s⁻¹ over one saddle at one site, by harmonic transition-state theory. Each takes its method's energies, and r²SCAN+rVV10's quantum vibrations of the atoms that the zero-point terms cover, with those under 50 cm⁻¹ raised to that. The spread is that of the methods with dispersion. It isn't the whole error, since tunnelling, other paths, anharmonic motion and the other atoms' entropy are left out. None is given where a barrier is too low for the theory, or from a molecule that the method binds by under 3kT. They haven't been checked against measurements, and aren't rates of growth or etching.", "tables": [{"of": "From the surface before the step over the saddle.", "rates": [{"celsius": 100, "log10_per_second": {"r²SCAN+rVV10": 3.1, "rev-vdW-DF2": 4.4, "RPBE": 1.1}, "spread_in_decades": 1.3}, {"celsius": 200, "log10_per_second": {"r²SCAN+rVV10": 5.0, "rev-vdW-DF2": 6.1, "RPBE": 3.4}, "spread_in_decades": 1.1}, {"celsius": 300, "log10_per_second": {"r²SCAN+rVV10": 6.3, "rev-vdW-DF2": 7.2, "RPBE": 5.0}, "spread_in_decades": 0.9}, {"celsius": 400, "log10_per_second": {"r²SCAN+rVV10": 7.2, "rev-vdW-DF2": 7.9, "RPBE": 6.1}, "spread_in_decades": 0.7}]}, {"of": "Backwards from the path's end over the saddle.", "rates": [{"celsius": 100, "log10_per_second": {"r²SCAN+rVV10": 8.3, "rev-vdW-DF2": 6.3, "RPBE": 6.4}, "spread_in_decades": 2.0}, {"celsius": 200, "log10_per_second": {"r²SCAN+rVV10": 9.1, "rev-vdW-DF2": 7.6, "RPBE": 7.6}, "spread_in_decades": 1.5}, {"celsius": 300, "log10_per_second": {"r²SCAN+rVV10": 9.6, "rev-vdW-DF2": 8.4, "RPBE": 8.4}, "spread_in_decades": 1.2}, {"celsius": 400, "log10_per_second": {"r²SCAN+rVV10": 10.0, "rev-vdW-DF2": 9.0, "RPBE": 9.0}, "spread_in_decades": 1.0}]}]}, "states": {"about": "All of these are r²SCAN+rVV10's, unless a key names another method. An atom's number is its place in the cell, and a bonded neighbour is any atom within about 1.3 times the sum of the covalent radii, which at a saddle can be a mere contact. Energies count from the surface before the step, with any arriving gas far away. An imaginary wavenumber is from DFT's curvature along a direction that the optimiser's model gave, so its size is a lower limit. Bader's charges are left out where their basins were doubtful, and on a slab with covalent bonds between like atoms, where their signs can mislead. Löwdin's are on another scale, and are too positive by the electrons that their orbitals miss, as their mean shows. A d band's centre is taken from 10 eV below the Fermi level to 5 eV above. The dipole is the whole cell's, and is positive where its positive end is on top.", "in_order": [{"state": "the surface before the step", "is": "a minimum", "energy_eV": 0.0, "lengths_Å": {"Zn65–C67": 1.96, "C67–Al60": 4.27}, "bonded_neighbours_Å": {"Al60": "Zn65 2.64, 9 Al at 2.79 to 2.92", "Zn65": "C67 1.96, Al55 2.60, Al56 2.62, Al60 2.64", "C67": "H72 1.09, H71 1.09, C66 1.53, Zn65 1.96"}, "loewdin_charges_e": {"Al60": -0.14, "Zn65": 1.19, "C67": -0.72, "mean of all atoms": 0.05}, "work_function_eV": 4.2, "d_band_centres_from_the_fermi_level_eV": {"Zn65": -7.28}, "dipole_e_Å": -0.04}, {"state": "the path's start", "is": "a minimum", "energy_eV": 0.02, "lengths_Å": {"Zn65–C67": 1.96, "C67–Al60": 4.29}}, {"state": "the saddle", "is": "a saddle", "energy_eV": 0.71, "lengths_Å": {"Zn65–C67": 2.21, "C67–Al60": 2.24}, "imaginary_wavenumber_per_cm": 60, "bonded_neighbours_Å": {"Al60": "C67 2.24, Zn65 2.55, 9 Al at 2.77 to 3.16", "Zn65": "C67 2.21, Al55 2.50, Al56 2.53, Al60 2.55", "C67": "H71 1.10, H72 1.11, C66 1.53, Zn65 2.21, Al60 2.24"}, "loewdin_charges_e": {"Al60": 0.08, "Zn65": 1.07, "C67": -0.65, "mean of all atoms": 0.05}, "work_function_eV": 3.84, "dipole_e_Å": 0.16}, {"state": "the path's end", "is": "a minimum", "energy_eV": 0.4, "lengths_Å": {"Zn65–C67": 3.59, "C67–Al60": 2.02}, "bonded_neighbours_Å": {"Al60": "C67 2.02, Al64 2.86, Al55 2.88, Al61 2.88, Al59 2.89, Al57 2.89, Al56 2.90", "Zn65": "Al51 2.58, Al55 2.59, Al56 2.65", "C67": "H71 1.10, H72 1.10, C66 1.53, Al60 2.02"}, "loewdin_charges_e": {"Al60": 0.29, "Zn65": 0.8, "C67": -0.56, "mean of all atoms": 0.05}, "work_function_eV": 4.13, "dipole_e_Å": -0.02, "other_bonds_since_the_reactants": "Al51–Zn65 formed, and Al60–Zn65 parted"}]}, "structures": {"about": "Positions in Å of the reacting groups and the atoms that hold them, with the vacuum along +z. The slab is periodic in its plane, so two bonded atoms may be printed a cell apart. The minima and saddles are r²SCAN+rVV10's.", "the path's start": "Al51 2.83 1.62 12.86; Al55 5.64 1.57 12.89; Al56 4.20 4.09 12.86; Al60 7.10 4.09 12.90; Zn65 5.59 3.27 14.90; C66 6.75 2.13 17.30; C67 5.71 3.16 16.85; H71 5.96 4.16 17.22; H72 4.72 2.91 17.23", "the saddle": "Al51 2.81 1.62 12.87; Al55 5.65 1.53 12.91; Al56 4.16 4.11 12.88; Al60 7.16 4.12 13.29; Zn65 5.41 3.11 14.84; C66 8.13 3.13 16.23; C67 7.23 4.15 15.52; H71 7.79 5.09 15.35; H72 6.44 4.51 16.20", "the path's end": "Al51 2.74 1.61 12.86; Al55 5.71 1.61 12.86; Al56 4.23 4.10 12.89; Al60 7.08 4.08 13.44; Zn65 4.23 2.32 14.85; C66 7.68 2.93 16.18; C67 7.22 4.19 15.45; H71 7.90 5.02 15.68; H72 6.24 4.51 15.82"}, "run_times": ["search for the lowest product with the learned potential PET-MAD and D3(BJ), 2 runs (79 atoms): 331 to 355 s each on 16 vCPUs (AMD EPYC).", "first guesses at the step's saddles with the learned potential PET-MAD and D3(BJ), 2 runs (79 atoms): 287 to 432 s each on 16 vCPUs (AMD EPYC, Intel Xeon).", "relaxations with a learned potential, and not DFT, 2 runs (79 atoms): 28 to 61 s each on one shared H100.", "checks of the proposed structures with the learned potential PET-MAD and D3(BJ), 3 runs (79 atoms): 19 to 116 s each on 8 vCPUs (AMD EPYC, Intel Xeon).", "r²SCAN+rVV10 relaxation in our DFT code, with the learned potential PET-MAD choosing the steps, 11 runs (64 to 79 atoms): 28 to 215 s each on 16 vCPUs (AMD EPYC, Intel Xeon).", "r²SCAN+rVV10 single point in our DFT code, with a search for lower electronic states, 14 runs (64 to 79 atoms): 92 to 670 s each on 16 vCPUs (AMD EPYC, Intel Xeon).", "r²SCAN+rVV10 relaxation of a molecule in our DFT code, with the learned potential PET-MAD choosing the steps (15 atoms): 26 s on 8 vCPUs (AMD EPYC).", "r²SCAN+rVV10 single point of a molecule in our DFT code, with a search for lower electronic states (15 atoms): 30 s on 8 vCPUs (AMD EPYC).", "search for the step's paths with the learned potential PET-MAD and D3(BJ) (79 atoms): 2,698 s on 16 vCPUs (AMD EPYC).", "searches for saddles and their ends with a learned potential, and not DFT, 3 runs (79 atoms): 9 to 32 s each on one shared H100.", "turning groups about their bonds, with no energies: 2 s on 4 vCPUs (Intel Xeon).", "r²SCAN+rVV10 search for saddles and their ends in our DFT code, with the learned potential PET-MAD choosing the steps (79 atoms): 1,914 s on 16 vCPUs (Intel Xeon).", "rev-vdW-DF2 single point in our DFT code, with a search for lower electronic states, 2 runs (79 atoms): 82 to 144 s each on 16 vCPUs (AMD EPYC, Intel Xeon).", "RPBE single point in our DFT code, with a search for lower electronic states, 2 runs (79 atoms): 70 to 76 s each on 16 vCPUs (AMD EPYC).", "rev-vdW-DF2 single points on 2 structures in our DFT code, with a search for lower electronic states (79 atoms): 280 s on 16 vCPUs (Intel Xeon).", "RPBE single points on 2 structures in our DFT code, with a search for lower electronic states (79 atoms): 182 s on 16 vCPUs (AMD EPYC).", "r²SCAN+rVV10 force constants by finite differences in our DFT code, 3 runs (79 atoms): 598 to 705 s each on 16 vCPUs (AMD EPYC)."]}